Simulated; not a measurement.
{"step": "SiH4* → SiH3* + H*", "covered_by": "Br*, 12 in the cell, or 8.8 a nm²", "face": "C54-TiSi₂(111)", "about": "Part of a network of reactions for the thermal atomic layer deposition of TiSi2 on itself. The slab was cut from the crystal at rev-vdW-DF2's lattice (a = 4.805, b = 8.267, c = 8.541 Å), and is 6.9 Å thick, with its lowest 42% of atoms held and Si outermost. In rev-vdW-DF2 it had the lowest surface energy of 26 endings of 9 low-index faces that aren't polar, each in its smallest cell, at chemical potentials midway between those of the film's equilibria with its two neighbouring solids. In rev-vdW-DF2's tests of this slab with Cl, CO and an adatom, a finer k-mesh than the energies' moved an energy of adsorption by up to 0.01 eV (1.1%), a wider cell (where the site was the same) by 0.006 eV (0.5%), and more held layers by 0.04 eV (3.5%), where the percentages are of those energies' mean size. The film is taken to be this form of the crystal, though it may grow in another, or be amorphous.", "method": "Plane-wave PAW DFT in our DFT code. rev-vdW-DF2 made the structures and vibrations, from starts that learned potentials proposed, and r²SCAN+rVV10, optB88-vdW and RPBE are single points on those structures. optB88-vdW is close kin to rev-vdW-DF2, so their agreement shows little. RPBE has no dispersion, so it binds large fragments too weakly, to the slab and to each other. A star marks what is adsorbed. Energies are electronic, with no zero-point energy unless they say so. PET-MAD ran with D3 dispersion. The slab is Ti24Si48, with its lowest 30 atoms held, in a cell of 1.36 nm² by 25 Å, with a dipole correction. Its k-mesh is 2×2 shifted for structures and 3×3 for energies, which are extrapolated from a Gaussian smearing of 0.2 eV. Each energy had a search for lower electronic states. rev-vdW-DF2's also tested for a magnet, and the other methods have spin only where it found one. In a bond or a structure the slab's atoms are marked (s) and the layer's (l), and z is from the slab's highest atom under the layer alone. Atoms count as bonded within 1.22 times the sum of their covalent radii plus 0.1 Å, and hollows of different stacking aren't told apart. Wavenumbers are with the slab held still, so by the reduced mass the stretch of a bond to one of its atoms is too low, by up to about half where that atom is much the lighter. The layer is held still too, so the stretch of a heavy atom's bond to one of its light atoms can be several times too low. The layer's copies are spectators, and whatever the equation names is added to them. Every structure has that same count, which stay whole on the slab but are arranged anew, and its energy is taken against the layer alone, as its own search arranged it, which needn't be the lowest way. What is added can squeeze the spectators into the rest of a small cell, which can cost more than on a wide face at this coverage. Only a metal atom that is added, bare or in a complex, may bond to spectators, and not if one of its ligands is their like. Any other bond to one counts as another species, and so as another step. Whether such a layer would form, or last at a process's temperature, isn't tested here. Each reactant and product is at its lowest found, in a cell of its own with the whole layer. But SiH4* was sought by landing the free molecule, so a lower form may lie behind a barrier. A path may pass through such a form, and the values still count from the given one.", "the_layer_alone_in_rev-vdW-DF2": {"copies_by_their_bonds": {"Br to 1 Si and 1 Ti": 5, "Br to 1 Si": 4, "Br to 1 Si and 2 Ti": 2, "Br to 2 Si and 1 Ti": 1}, "it_rebuilds_the_face": "It moves atoms of the slab by up to about 1.8 Å."}, "search": "The learned potential PET-MAD began 18 scans and 40 guesses with the bonds half made, tried tops in 64 further arrangements of the spectators, and refined the lowest. DFT tried 1 of its lowest paths, and a lower one may exist. Moves between sites, of the spectators too, are taken to be faster than the step.", "known_errors": ["Against 15 barriers of small molecules on Ru, Rh, Ir and NiAl, derived from measurements (three are those of functionals that match molecular beams, one of them RPBE), the mean absolute error was 0.41 eV (46% of the mean size) in rev-vdW-DF2, 0.50 (55%) in r²SCAN+rVV10, 0.35 (39%) in optB88-vdW and 0.16 (18%) in RPBE. On average rev-vdW-DF2 put the 7 from the gas 0.56 eV (77%) too low, the 5 splittings on the surface 0.29 eV (31%) too low and the 3 recombinations 0.28 eV (22%) too high. In rev-vdW-DF2, 29 differences between them of over 0.2 eV (0.87 on average) were 58% off, and 86% had the right sign. So rev-vdW-DF2 missed our pass mark (0.2 eV and 25%, with differences under 50% off and 85% right in sign). RPBE met it. Trends between faces are barely tested. No measured case had a halogen, a precursor or a large ligand, or was on Mo or a silicide.", "That check is of clean faces. Among spectators only two values were checked, water's binding among O on Ru and CO's barrier to burning among O on Rh (with 0.44 of a layer, against the measured 0.5), and the mean absolute error was 0.18 eV (20% of the mean size) in rev-vdW-DF2, 0.33 (37%) in r²SCAN+rVV10, 0.18 (21%) in optB88-vdW and 0.27 (30%) in RPBE. These are too few for a pass.", "A lower arrangement may exist. A fragment that is no step's reactant has seldom had such a start.", "Of 161 random states and tops on covered faces, a search twice as long from another seed found one lower by over 0.1 eV for 29 (18%), by 1.12 eV at most, and only a higher one for 25. It found one for 1 of the 2 that had none.", "In 14 random cases with no spin in the narrower cells, VASP's r²SCAN+rVV10 gave the saddles' heights over their two ends within 0.008 eV of this program's on average (1.0% of their mean size), and 0.04 eV at worst."], "outcome": "The top is a saddle that was converged on DFT's forces, with a negative curvature along its mode. DFT relaxations from its two sides gave the structures before and after it. Those could stop at 0.05 eV/Å, so either may be a shelf and no true minimum.", "top_above_the_reactants_eV": {"covered": {"r²SCAN+rVV10": 1.15, "optB88-vdW": 1.47, "RPBE": 2.15}}, "top_above_the_free_molecule_eV": {"covered": {"r²SCAN+rVV10": 0.92, "optB88-vdW": 1.16, "RPBE": 2.32, "signs": "agree"}, "clean": {"r²SCAN+rVV10": -0.36, "optB88-vdW": -0.3, "RPBE": 0.18}}, "top_above_the_products_eV": {"covered": {"r²SCAN+rVV10": 0.74, "optB88-vdW": 1.1, "RPBE": 1.27}, "clean": {"r²SCAN+rVV10": 0.37, "optB88-vdW": 0.3, "RPBE": 0.28}}, "reaction_energy_eV": {"covered": {"r²SCAN+rVV10": 0.41, "optB88-vdW": 0.37, "RPBE": 0.88, "signs": "agree"}}, "rise_of_the_top_from_the_clean_face_eV": {"r²SCAN+rVV10": 1.29, "optB88-vdW": 1.46, "RPBE": 2.14, "signs": "agree"}, "rates": {"about": "By transition-state theory, at kT/h over the highest in free energy of the top and the two sides, with no tunnelling, diffusion or count of equivalent paths. Where two fragments meet, a constant is per site, and is to be multiplied by both coverages. The adsorbate's atoms vibrate harmonically on a rigid slab, with imaginary modes and those under 50 cm⁻¹ raised to that, which understates the entropy of what is loosely bound. They leave out the layer's own vibrations and the entropy of its arrangements.", "°C": [200, 300, 400], "forward": {"rev-vdW-DF2_zero_point_change_to_the_top_eV": -0.03, "rev-vdW-DF2_prefactor_over_the_top_at_300_°C_per_s": "4.3e+10", "log10_rate_constant_per_s": {"rev-vdW-DF2": [-2.2, 0.0, 1.6], "r²SCAN+rVV10": [-1.3, 0.8, 2.2], "optB88-vdW": [-4.7, -2.1, -0.2], "RPBE": [-11.9, -8.0, -5.2], "range": [10.6, 8.8, 7.4], "range_without_RPBE": [3.4, 2.9, 2.4]}}, "backward": {"rev-vdW-DF2_zero_point_change_to_the_top_eV": -0.06, "rev-vdW-DF2_prefactor_over_the_top_at_300_°C_per_s": "1.3e+13", "log10_rate_constant_per_s": {"rev-vdW-DF2": [2.3, 4.2, 5.6], "r²SCAN+rVV10": [5.8, 7.1, 8.1], "optB88-vdW": [1.9, 3.9, 5.3], "RPBE": [0.2, 2.5, 4.1], "range": [5.6, 4.6, 4.0], "range_without_RPBE": [3.9, 3.2, 2.8]}}, "from_the_gas": {"about": "Of an ideal gas that is trapped at every collision, and then either leaves or takes this step, on 15 sites a nm². It assumes a free way to where the path begins, which may be a ready hole in the layer, so the real chance may be orders of magnitude lower.", "collisions_per_site_and_s_at_10_Pa": [14000.0, 13000.0, 12000.0], "log10_chance_per_collision_if_the_way_in_is_free": {"rev-vdW-DF2": [-13.8, -11.8, -10.4], "r²SCAN+rVV10": [-12.9, -11.1, -9.8], "optB88-vdW": [-15.4, -13.2, -11.6], "RPBE": [-27.8, -23.4, -20.2], "range": [14.9, 12.3, 10.4], "range_without_RPBE": [2.5, 2.1, 1.8]}}}, "in_rev-vdW-DF2": {"apart": {"SiH4*": "it lies clear of the slab", "H*": "H to 1 Si and 1 Ti", "SiH3*": "Si to 1 Si"}, "along_the_path": {"before": {"eV_against_the_top_on_the_structures_mesh": -0.34, "parting_Si1–H3_Å": 1.49, "bonded": "it lies clear of the slab"}, "top": {"eV_against_the_top_on_the_structures_mesh": 0.0, "parting_Si1–H3_Å": 1.72, "bonded": "Si to 1 Si and 1 Ti; H to 1 Ti"}, "after": {"eV_against_the_top_on_the_structures_mesh": -0.1, "parting_Si1–H3_Å": 2.38, "bonded": "Si to 1 Si and 1 Ti; H to 1 Si and 1 Ti"}}, "at_the_top": {"bonds_to_the_slab_Å": {"Si1–Si(s)": [2.82], "Si1–Ti(s)": [2.94], "H3–Ti(s)": [1.87]}, "own_bonds_Å": {"Si1–H2": 1.49, "Si1–H3": 1.72, "Si1–H4": 1.49, "Si1–H5": 1.5}, "bader_charge_e": -0.15, "bader_charges_e": {"Si1": 2.28, "H2": -0.62, "H3": -0.55, "H4": -0.63, "H5": -0.63}, "work_function_eV": {"the_layer_alone": 5.2, "with_it": 4.93}, "wavenumbers_cm-1": "166i 111 156 173 388 443 738 770 832 896 916 1405 2102 2143 2192", "to_the_nearest_spectators_Å": ["H5–Br(l) 2.81", "H4–Br(l) 2.84", "H2–Br(l) 2.95"], "structure_Å": "Si1 0.00 0.00 1.30; H2 1.01 -0.73 2.12; H3 1.03 -0.30 -0.04; H4 -0.01 1.44 1.67; H5 -1.33 -0.60 1.66; Ti(s) 0.45 0.67 -1.52; Si(s) -1.60 -0.57 -0.95; Br(l) -4.13 -0.60 1.49; Br(l) 0.30 4.24 2.07; Br(l) 3.95 -0.53 1.90"}}, "notes": ["The clean face's top is no saddle.", "In RPBE the reactant lies above the free molecule at this structure, so barriers and rates from that state mean little there."], "doubts": ["Some of these results are doubtful; see the notes after them."], "notes_on_the_results": {"doubts": ["SiH4*, with the layer, moves an atom of the slab by about 1.92 Å, so it doesn't simply lie on the face as that was cut.", "In rev-vdW-DF2 1 of 6 starts of SiH4* didn't stay as they were. The lowest of those moved an atom of the surface by 2.9 Å, 0.29 eV below the given state, which may be short-lived.", "H*, with the layer, moves an atom of the slab by about 2.14 Å, so it doesn't simply lie on the face as that was cut.", "SiH3*, with the layer, moves an atom of the slab by about 2.11 Å, so it doesn't simply lie on the face as that was cut.", "In rev-vdW-DF2 2 of 4 starts of SiH3* didn't stay as they were. The lowest of those moved an atom of the surface by 2.7 Å, 0.30 eV below the given state, which may be short-lived.", "The top, with the layer, moves an atom of the slab by about 1.97 Å, so it doesn't simply lie on the face as that was cut.", "The layer itself may not last. In rev-vdW-DF2 a structure of it in which one of the slab's atoms left its site lay 0.65 eV lower, and was set aside."]}, "run_times": ["a search for a fragment's layers with the learned potential PET-MAD (96 atoms): 2,700 s on 16 vCPUs (AMD EPYC).", "anneals by molecular dynamics, and relaxations with a learned potential, and not DFT (84 atoms): 110 s on one shared H100.", "relaxations with a learned potential, and not DFT (84 atoms): 3 s on one shared H100.", "rev-vdW-DF2 relaxation of a slab in our DFT code, 5 runs (84 atoms): 79 to 117 s each on 16 vCPUs (AMD EPYC).", "rev-vdW-DF2 single point on a slab in our DFT code, with a search for lower electronic states, 4 runs (84 to 89 atoms): 20 to 786 s each on 16 vCPUs (AMD EPYC, Intel Xeon).", "a search for a fragment's poses with the learned potential PET-MAD (77 atoms): 201 s on 16 vCPUs (AMD EPYC).", "a search for a step's saddles with the learned potential PET-MAD, 2 runs (77 to 89 atoms): 1,194 to 1,850 s each on 16 vCPUs (AMD EPYC, Intel Xeon).", "a search for a fragment's poses among spectators with the learned potential PET-MAD (89 atoms): 563 s on 16 vCPUs (AMD EPYC).", "rev-vdW-DF2 search for a saddle and its ends in our DFT code, with the learned potential PET-MAD choosing the steps (89 atoms): 1,243 s on 16 vCPUs (Intel Xeon).", "r²SCAN+rVV10 single point on a slab in our DFT code, with a search for lower electronic states, 2 runs (84 to 89 atoms): 221 to 254 s each on 16 vCPUs (Intel Xeon).", "optB88-vdW single point on a slab in our DFT code, with a search for lower electronic states, 2 runs (84 to 89 atoms): 39 to 135 s each on 16 vCPUs (AMD EPYC, Intel Xeon).", "RPBE single point on a slab in our DFT code, with a search for lower electronic states, 2 runs (84 to 89 atoms): 36 to 41 s each on 16 vCPUs (AMD EPYC).", "rev-vdW-DF2 force constants of an adsorbate by finite differences in our DFT code (89 atoms): 363 s on 16 vCPUs (AMD EPYC)."]}